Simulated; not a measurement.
{"formula": "GaCr3Se5", "space_group": "C2/m", "property": "refractive index and optical absorption", "method": {"name": "r²SCAN by independent particles, moved to HSE06's gap, without excitons, local fields, phonons or spin–orbit coupling", "program": "dft", "known_error": "We have no test on magnets, and in our tests on 54 other crystals with direct gaps over 1.2 eV, it missed the refractive index measured below the gap by 3% on average."}, "notes": ["In a magnet one shift for all transitions is crude, and those within an ion's own shell, which colour many such crystals, are missing.", "HSE06 can open a false gap in a magnetic chalcogenide, pnictide or intermetallic compound of V, Cr, Fe, Co or Ni that is really a metal, or make a real gap far too wide: in one of our tests three times the measured one.", "The onsets share the error of HSE06's gap. In our tests on 44 magnetic insulators of 3d metals, HSE06 missed the measured gap, mostly an edge of absorption, by 0.7 eV on average, and was usually too wide.", "Coordinates of k are in the reciprocal axes of the conventional cell.", "The remaining notes are on the crystal's structure and ground state.", "r²SCAN can choose the wrong magnetic order, or give one to a crystal that really has none."], "caution": "The crystal's structure or ground state is in some doubt; see the notes after the results.", "structure": {"cell": {"a": 20.248, "b": 3.657, "c": 12.726, "beta": 121.9}, "sites": [["Ga", "4i", 0.2152, 0, 0.2733], ["Cr", "2a", 0, 0, 0], ["Cr", "2c", 0, 0, 0.5], ["Cr", "4i", 0.3363, 0, 0.1131], ["Cr", "4i", 0.4823, 0, 0.7227], ["Se", "4i", 0.0748, 0, 0.8902], ["Se", "4i", 0.0941, 0, 0.4226], ["Se", "4i", 0.2477, 0, 0.8823], ["Se", "4i", 0.4163, 0, 0.8456], ["Se", "4i", 0.4228, 0, 0.3489]], "relaxed_in": "r²SCAN", "starting_structure": "a guess, made by putting other elements into another crystal's structure, and relaxing or resizing it with learned potentials"}, "values": {"refractive_index_at_long_wavelengths": 3.39, "electronic_permittivity": 11.5, "refractive_index_at_589_nm": 3.66, "refractive_index_at_589_nm_by_polarisation": {"at 14° from a": 3.4, "along b": 3.85, "at 18° from c": 3.75}, "birefringence_at_long_wavelengths": 0.243, "birefringence_at_589_nm": 0.452, "abbe_number": null, "onset_of_direct_absorption_at_1_per_μm_eV": 1.15, "onset_above_band_gap_eV": 0.42, "onset_of_direct_absorption_at_10_per_μm_eV": 1.66, "direct_absorption_at_589_nm_per_μm": 28, "efficiency_of_an_ideal_solar_cell_0.5_μm_thick_by_direct_absorption_percent": 16.9}, "ground_state": {"method": "r²SCAN", "program": "dft", "energy_above_hull_meV_per_atom": 90, "magnetic_order": "ferromagnetic"}, "notes_on_the_results": {"notes": ["Every transition is moved up by 0.55 eV, which makes the least direct gap 1.13 eV, as in HSE06. The band gap in HSE06 is 0.73 eV, and without phonons nothing is absorbed between the two.", "The transition across r²SCAN's least direct gap, at a point near k = (1.07, 0.22, −0.4), is weak: its Kane energy 2|p|²/m is 0.05 eV, as a mean over polarisations. The first transition at that point whose mean Kane energy is 1 eV or more lies 1.70 eV higher.", "Some polarisation reaches 1 per μm at 1.14 eV, and at 1.27 eV all of them do, a spread of 0.13 eV. The first polarisation lies at 15° from a and the last perpendicular to the ab plane, 74° apart.", "Up to 8 eV, the mean ε₂, smoothed by 0.1 eV, has a peak of 11 at 3.8 eV.", "Light of 589 nm lies above the direct gap, so the index there is the real part of a complex one, which we haven't tested and which can change fast with the wavelength. The mean index doesn't rise from 656 nm to 486, where it is 4.10 and 3.43, so it has no Abbe number.", "Sunlight (AM1.5G) offers 59.0 mA/cm² above the band gap of 0.73 eV, of which a film 500 nm thick on a mirror, with no reflection at its front, absorbs 41.6 by direct transitions. With only the radiative loss of a perfect absorber with that gap, a film's efficiency would be 16.9%. With so indirect a gap a real film also absorbs with a phonon's help, as silicon does, and could be far more efficient.", "The remaining notes are on the crystal's structure and ground state.", "Calculated moments can open a gap as narrow as this crystal's in one that is really a metal, as r²SCAN's do in TaSe₂, though a real gap may also be wider."]}, "run_times": {"this_property": ["HSE06 single point with band energies, 2 runs (18 atoms, 24 k-points, bands at 5 k-points, spin-polarised): 1.8 to 2.1 min each on 16 vCPUs (AMD EPYC).", "PBEsol+U single point, 6 runs (18 atoms, 12 k-points, spin-polarised): 14 to 29 s each on 4 vCPUs (AMD EPYC), summing to 2.5 min.", "PBEsol+U search for the lowest filling of the orbitals (18 atoms, 12 k-points, spin-polarised, light settings): 5.7 min on 4 vCPUs (AMD EPYC).", "r²SCAN single point with independent-particle optics (18 atoms, 120 k-points, 60-point k-mesh for the optics, 249 bands, k·p interpolation between the k-points, spin-polarised): 80 s on 16 vCPUs (AMD EPYC).", "r²SCAN single point with independent-particle optics (18 atoms, 120 k-points, 1 k-point for the optics, 57 empty bands, spin-polarised): 75 s on 16 vCPUs (AMD EPYC).", "Together these used 2.3 vCPU-hours."]}}